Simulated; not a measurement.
{"property": "migration barrier, by several methods", "host": "ZrO2", "host_structure": "monoclinic", "defect": "interstitial Ta", "charge": 2, "unpaired_electrons": 1, "definition": "The highest point of the lowest path that was found on which the guest can travel without end in at least one direction, counted from the defect's lowest form (a form is a relaxed local minimum), at a fixed charge and spin. As for diffusion in equilibrium, the path needn't pass through that form, though a guest that starts there has to get out of it first. The guest may take a host atom's site while that atom stays beside it (within 3.3 Å for the lowest form, unless the path has a lower one, and about 4.7 Å on the way, or 0.3 Å more in the larger cell). It leaves out the energy to form the defect, and any trapping at others. That path is r²SCAN's, for travel along [1 0 1]. A rough first look in r²SCAN tried the charges +5, +4, +3 and +2. This one was taken as the lowest of those over part of the gap. It needn't be the stable one at a given Fermi level.", "in_every_method": "The structures are r²SCAN's, in fixed supercells on the host's r²SCAN lattice, and the other methods' values are at those. A method shares the doubts of those that it builds on. There is no zero-point, thermal or spin–orbit term, and the two functionals have no added dispersion term. The number of unpaired electrons is held. A charged cell has a uniform background, and no correction, which would nearly cancel in a barrier.", "check_against_measurements": "The only measured barriers of interstitials in oxides were of H, Li and He in TiO₂, SnO₂ and In₂O₃. The methods agreed far better with each other than with those. The search can miss a lower form or path, which no later method would mend, and a measured barrier can include trapping or be along a harder direction.", "methods": [{"method": "r²SCAN", "program": "dft", "how": "Plane-wave PAW DFT, on the host's r²SCAN lattice, with the supercell fixed and all atoms free. Forms were relaxed from many starts and joined by climbing-image elastic bands, in r²SCAN at 420 eV, in 96 sites with one mean-value k-point. The search then went on from its low forms and hops in 240 sites with the Γ point. In all it took 168 relaxations and 129 bands in r²SCAN. r²SCAN's barrier is from single points on the deciding structures, at 520 eV with one mean-value k-point. Those runs were made earlier, and aren't among the times below.", "known_error": "It missed 5 measured barriers in oxides by 0.42 eV on average (at worst 1.16 too low).", "barrier_eV": 2.61}, {"method": "HSE06", "program": "dft", "how": "r²SCAN's value, plus the change from r²SCAN to HSE06 in self-consistent single points, in 96 sites at 520 eV with one mean-value k-point.", "known_error": "It missed 5 measured barriers in oxides by 0.44 eV on average (at worst 1.17 too low).", "barrier_eV": 2.61}, {"method": "RPA+ on r²SCAN's orbitals", "program": "dft", "how": "r²SCAN's value, plus the change from r²SCAN to exact exchange with random-phase correlation and a local short-range correction, evaluated once on r²SCAN's orbitals. That is for the whole cell of 96 sites at 500 eV, without the cores' correlation, at the one k-point (½, ½, 0).", "known_error": "It missed 5 measured barriers in oxides by 0.47 eV on average (at worst 1.16 too low). Another k-point moved its change by up to 0.24 eV in a test with a small gap, and by 0.03 or less in four others.", "barrier_eV": 2.64, "each_run_with_its_scf": ["46.4 minutes on 32 vCPUs, with 33 GiB", "40.2 minutes on 32 vCPUs, with 33 GiB"]}, {"method": "RPA+ on HSE06's orbitals", "program": "dft", "how": "HSE06's value, plus the change from HSE06 to exact exchange with random-phase correlation and a local short-range correction, evaluated once on HSE06's orbitals. That is for the whole cell of 96 sites at 500 eV, without the cores' correlation, at the one k-point (½, ½, 0).", "known_error": "It missed 5 measured barriers in oxides by 0.47 eV on average (at worst 1.16 too low). Other k-points moved its change by up to 0.05 eV in five hops in Si and Ge.", "barrier_eV": 2.67, "each_run_with_its_scf": ["76.0 minutes on 60 vCPUs, with 48 GiB", "53.6 minutes on 60 vCPUs, with 48 GiB"]}, {"method": "CCSD(T) embedded in RPA+", "program": "dft", "how": "The value in RPA+ on HSE06's orbitals, plus the change when coupled cluster with singles, doubles and perturbative triples replaces it for a region around the defect, in the same cell and at the same k-point. It keeps about 8 to 11 virtual natural orbitals for each occupied one, with an MP2 correction for more. The rest of the crystal stays in RPA+.", "known_error": "It missed 5 measured barriers in oxides by 0.46 eV on average (at worst 1.13 too low). A larger region or more virtual orbitals moved it by up to 0.03 eV in five simple closed-shell hops.", "why_null": "It wasn't run, since a region of whole shells, with all the nearest neighbours of the atoms that change, would have over about 33 occupied orbitals, the limit that was set for these machines' memory.", "barrier_eV": null}], "structures": {"about": "r²SCAN's places in the smaller cell, in Å, of the atoms near the change, at the minimum and then at the saddle, where like atoms are paired by nearness. The saddle needn't lie beside the minimum, so the arrows needn't show a single hop, and an atom's periodic image may be nearer to the guest than the place that is shown.", "unit_cell_ang": [[5.154, 0.0, 0.0], [0.0, 5.226, 0.0], [-0.872, 0.0, 5.259]], "supercell_ang": [[-1.744, 0.0, 10.518], [9.436, 0.0, 5.259], [-0.872, 10.451, 5.259]], "atoms": ["Ta 0.00 0.00 0.00 → -0.20 -0.02 -1.33", "O -0.99 0.90 -1.78 → -1.39 1.40 -2.18", "Zr -0.15 -0.44 -3.39 → 0.57 -0.19 -4.48", "O 0.72 -1.23 -1.50 → 1.03 -1.56 -1.32", "O 1.03 -1.95 -4.07 → 1.05 -2.06 -4.07", "O 1.61 0.66 -3.11 → 1.33 0.67 -2.82", "O -0.86 1.11 -4.66 → -0.90 1.16 -4.91", "O 1.20 1.64 -0.52 → 1.02 1.40 -0.39", "O 0.26 -1.79 1.08 → 0.18 -1.94 1.29", "O -1.62 1.21 0.61 → -1.56 1.03 0.33", "Zr -2.46 2.29 -3.86 → -2.43 2.24 -3.84", "O 2.01 1.53 -5.77 → 1.81 1.26 -5.43", "Zr -0.60 2.80 -0.73 → -0.63 2.84 -0.76", "O 0.65 0.65 1.98 → 0.65 0.76 2.29", "O -1.70 -1.59 -2.37 → -1.56 -1.46 -2.31", "Zr -2.90 0.03 -1.16 → -2.93 0.05 -1.26", "O -1.30 -1.44 -4.97 → -1.17 -1.42 -5.14", "O 1.49 -1.12 -6.64 → 1.35 -0.98 -6.49", "O -1.98 -1.31 0.27 → -2.07 -1.41 0.20", "O -1.72 3.61 -2.38 → -1.75 3.81 -2.43", "O -3.47 0.70 -3.07 → -3.63 0.72 -3.14", "Zr -1.23 -0.40 2.21 → -1.05 -0.42 1.89", "Zr 2.49 0.00 -1.28 → 2.50 -0.08 -1.14", "Zr -0.61 -2.72 -0.77 → -0.56 -2.74 -0.71", "Zr 0.25 -2.65 -5.95 → 0.29 -2.75 -6.07", "O -3.99 1.56 -0.44 → -4.04 1.57 -0.44", "Zr -2.04 0.03 -6.33 → -2.02 0.04 -6.50", "Zr 1.93 2.25 1.44 → 1.88 2.20 1.46"]}, "run_times": ["r²SCAN single point, in the DFT code, 2 runs (97 atoms): 17 to 22 s each on 16 vCPUs (AMD EPYC).", "HSE06 single point, in the DFT code, 2 runs (97 atoms): 145 to 167 s each on 16 vCPUs (AMD EPYC).", "RPA+ single point on r²SCAN's orbitals, in the DFT code, 2 runs (97 atoms): 2,417 to 2,786 s each on 32 vCPUs (AMD EPYC).", "RPA+ single point on HSE06's orbitals, in the DFT code, 2 runs (97 atoms): 3,218 to 4,564 s each on 60 vCPUs (Intel Xeon)."]}